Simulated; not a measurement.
{"material": "amorphous LaScO₃ on GaN", "family": "amorphous insulators on GaN and silicon carbide", "design": {"channel": "GaN", "host": "La", "guest": "Sc", "share": 0.5, "nitrogen": 0}, "what": "one cell of amorphous LaScO₃", "formula": "La20Sc20O60", "method": "Quenched from the melt with the learned potential PET-MAD, which also gave the vibrations, and relaxed with its cell in r²SCAN (our DFT code). The gap with vibrations is from one snapshot, so its difference from the gap at rest is noisy. A gap is at Γ. It passes over one filled level for every 20 anions, and up to as many empty ones that are spread over fewer than ten atoms. The optical permittivity is from r²SCAN in VASP.", "check_against_measurements": {"summary": "Barriers for holes were compared with 18 photoemission values from three groups, mostly of simple oxides on GaN. A change of insulator within one group's values was 0.63 eV off, against 1.03 eV for predicting no change, but among the metal oxides alone it was hardly better than predicting no change. Barriers for electrons failed the same check (1.6 eV off, no better than no change), and oxynitrides, the interface's own dipole and the other properties are unchecked.", "properties": {"barrier for holes": {"bar": "missed, with an error in a change of 0.63 eV, where 0.5 was allowed and predicting no change gives 1.03", "least_change_taken_as_resolved": "0.65 eV"}}, "failed": {"barrier for electrons": "an error in a change of 1.63 eV, against a bar of 0.50 and 1.60 for predicting no change"}}, "known_limit": "Against 12 measured cases on GaN and SiC, ten of this method's conduction edges were within about 0.8 eV, as often high as low. MgO's was about 3 eV too low, and that of an oxide of Al and Ti 1.5 eV too high. So a change in the barrier for electrons between insulators was no better than predicting none.", "caveats": ["By our own rule, a cell is partly crystallised if its cations' strongest Bragg peak is over half a perfect crystal's. Glassy ones have 0.15 to 0.4 of it, and some lie between.", "The hybrid's gaps of these glasses can miss those of real films by about 2 eV either way. Silica's is 9.9 eV against a measured 8.9 (Afanas'ev and Stesmans, 2000), and MgO's barriers on GaN are 2.3 eV for holes and 0.1 for electrons, against a measured 1.2 and 2.8 (Supardan and colleagues, 2019)."], "quench_ps": 14.4, "partly_crystallised": false, "density_g_cm3": 5.196, "optical_permittivity_zz": 4.257, "gap_ev": {"r2scan": 4.085, "hse06": 5.136, "dielectric_dependent_pbe0": 5.746, "dielectric_dependent_pbe0_with_vibrations": 5.523}, "cations": {"La": {"anions_around": 6.75, "median_bond_angstrom": 2.492}, "Sc": {"anions_around": 5.6, "median_bond_angstrom": 2.11}}, "largest_force_left_ev_angstrom": 0.04, "structure_from_learned_potential": {"lattice_angstrom": [[11.376, 0.0, 0.0], [0.0, 11.376, 0.0], [0.0, 0.0, 11.376]], "sites_fractional": [["La", 0.1928, 0.2214, 0.767], ["La", 0.4749, 0.5808, 0.2546], ["La", 0.9808, 0.3295, 0.4982], ["Sc", 0.7854, 0.3442, 0.2862], ["Sc", 0.7094, 0.0542, 0.1574], ["O", 0.1544, 0.3461, 0.6022], ["O", 0.3969, 0.604, 0.6938], ["La", 0.992, 0.2495, 0.037], ["O", 0.1938, 0.1461, 0.3833], ["O", 0.015, 0.699, 0.1392], ["O", 0.7301, 0.2683, 0.4533], ["O", 0.6903, 0.2286, 0.1734], ["O", 0.0965, 0.0293, 0.6868], ["La", 0.4281, 0.9786, 0.271], ["O", 0.397, 0.4116, 0.532], ["O", 0.8648, 0.7181, 0.4012], ["O", 0.8692, 0.9592, 0.8093], ["O", 0.2512, 0.8607, 0.1858], ["Sc", 0.6121, 0.6151, 0.904], ["O", 0.3813, 0.0957, 0.8679], ["Sc", 0.7953, 0.1093, 0.8628], ["O", 0.1008, 0.876, 0.9762], ["La", 0.0877, 0.8389, 0.7738], ["O", 0.5979, 0.4029, 0.2929], ["Sc", 0.5009, 0.2678, 0.1982], ["O", 0.6214, 0.0999, 0.8331], ["Sc", 0.9208, 0.0285, 0.6389], ["La", 0.7474, 0.8123, 0.7359], ["O", 0.7378, 0.9954, 0.5497], ["O", 0.8655, 0.4784, 0.3734], ["O", 0.4419, 0.2297, 0.3813], ["O", 0.9487, 0.2603, 0.2935], ["O", 0.5323, 0.9006, 0.7121], ["Sc", 0.1784, 0.7373, 0.0626], ["O", 0.188, 0.3854, 0.3729], ["Sc", 0.5578, 0.3471, 0.4592], ["Sc", 0.6021, 0.8053, 0.0878], ["Sc", 0.7788, 0.1014, 0.4185], ["O", 0.3777, 0.3937, 0.1873], ["O", 0.8373, 0.0735, 0.0336], ["La", 0.7425, 0.346, 0.701], ["O", 0.9377, 0.845, 0.6218], ["O", 0.6261, 0.4765, 0.5678], ["O", 0.0957, 0.3921, 0.8807], ["O", 0.6745, 0.7274, 0.5648], ["La", 0.2914, 0.4516, 0.9868], ["La", 0.5363, 0.0716, 0.6042], ["Sc", 0.2934, 0.2685, 0.4894], ["O", 0.6422, 0.6096, 0.0785], ["O", 0.0732, 0.6478, 0.6508], ["La", 0.6923, 0.3851, 0.02], ["O", 0.3593, 0.1469, 0.1681], ["O", 0.36, 0.8557, 0.9374], ["La", 0.7005, 0.8377, 0.3833], ["O", 0.3525, 0.6707, 0.4133], ["O", 0.2427, 0.6142, 0.1782], ["O", 0.5493, 0.269, 0.6639], ["O", 0.6584, 0.6307, 0.3443], ["O", 0.6048, 0.445, 0.83], ["Sc", 0.4744, 0.4426, 0.6955], ["Sc", 0.7532, 0.5749, 0.4886], ["Sc", 0.503, 0.954, 0.8844], ["O", 0.513, 0.2909, 0.0165], ["O", 0.8569, 0.4341, 0.1373], ["O", 0.8196, 0.2924, 0.9042], ["O", 0.3261, 0.1454, 0.6091], ["La", 0.2304, 0.5434, 0.5486], ["Sc", 0.0269, 0.1019, 0.3198], ["La", 0.2267, 0.9808, 0.5382], ["Sc", 0.2505, 0.2709, 0.2424], ["O", 0.0763, 0.0776, 0.1552], ["O", 0.3618, 0.3536, 0.8113], ["O", 0.1173, 0.859, 0.4131], ["O", 0.2735, 0.8178, 0.6829], ["O", 0.1154, 0.1407, 0.9283], ["O", 0.7906, 0.6283, 0.8369], ["O", 0.6078, 0.7943, 0.9069], ["O", 0.5141, 0.7923, 0.2385], ["O", 0.9501, 0.1168, 0.4852], ["La", 0.0712, 0.4983, 0.2443], ["La", 0.9513, 0.9153, 0.1061], ["La", 0.8183, 0.6299, 0.2032], ["Sc", 0.22, 0.742, 0.3179], ["O", 0.6289, 0.0332, 0.3215], ["O", 0.4285, 0.9368, 0.4745], ["O", 0.5639, 0.9799, 0.0725], ["O", 0.8588, 0.179, 0.7045], ["O", 0.433, 0.5988, 0.9404], ["O", 0.7568, 0.8345, 0.1611], ["La", 0.2475, 0.0254, 0.0253], ["La", 0.4631, 0.7557, 0.5717], ["O", 0.1106, 0.6232, 0.4016], ["La", 0.9859, 0.5355, 0.7956], ["Sc", 0.3415, 0.7123, 0.837], ["Sc", 0.4893, 0.2299, 0.8556], ["Sc", 0.0075, 0.7427, 0.4957], ["O", 0.8838, 0.469, 0.6212], ["O", 0.862, 0.0162, 0.2823], ["O", 0.1504, 0.3506, 0.1241], ["O", 0.1882, 0.65, 0.9023]]}, "structure_after_r2scan": {"lattice_angstrom": [[11.078, 0.036, -0.066], [0.036, 11.56, 0.088], [-0.066, 0.088, 11.574]], "sites_fractional": [["La", 0.1913, 0.2207, 0.7655], ["La", 0.4703, 0.5837, 0.2527], ["La", 0.9728, 0.3297, 0.4975], ["Sc", 0.7864, 0.3465, 0.2821], ["Sc", 0.7098, 0.0532, 0.1528], ["O", 0.1531, 0.3412, 0.5979], ["O", 0.3896, 0.5992, 0.6908], ["La", 0.9934, 0.2462, 0.0368], ["O", 0.1996, 0.1436, 0.3831], ["O", 0.0237, 0.7053, 0.1533], ["O", 0.7299, 0.2662, 0.4469], ["O", 0.6952, 0.2278, 0.1714], ["O", 0.0962, 0.0349, 0.6854], ["La", 0.4214, 0.9768, 0.2745], ["O", 0.3997, 0.4054, 0.5354], ["O", 0.8612, 0.7183, 0.4096], ["O", 0.8691, 0.9599, 0.8001], ["O", 0.2451, 0.8603, 0.1819], ["Sc", 0.6171, 0.6213, 0.9082], ["O", 0.3772, 0.0929, 0.8685], ["Sc", 0.798, 0.1045, 0.8631], ["O", 0.0931, 0.876, 0.9793], ["La", 0.0859, 0.852, 0.7789], ["O", 0.602, 0.4043, 0.288], ["Sc", 0.5051, 0.267, 0.1979], ["O", 0.6202, 0.0876, 0.8357], ["Sc", 0.9153, 0.0316, 0.6338], ["La", 0.7452, 0.8131, 0.7349], ["O", 0.7343, 0.9964, 0.5443], ["O", 0.8606, 0.4781, 0.3739], ["O", 0.4406, 0.2393, 0.3763], ["O", 0.9553, 0.2676, 0.2926], ["O", 0.5322, 0.8977, 0.7148], ["Sc", 0.1843, 0.7386, 0.0583], ["O", 0.1917, 0.3826, 0.3701], ["Sc", 0.5614, 0.3519, 0.453], ["Sc", 0.6033, 0.8075, 0.0911], ["Sc", 0.7715, 0.1011, 0.4119], ["O", 0.3801, 0.3922, 0.183], ["O", 0.84, 0.0626, 0.0318], ["La", 0.7486, 0.3519, 0.7104], ["O", 0.9425, 0.8499, 0.6191], ["O", 0.6273, 0.4709, 0.5688], ["O", 0.0975, 0.3902, 0.8795], ["O", 0.6697, 0.7252, 0.5687], ["La", 0.301, 0.4423, 0.9874], ["La", 0.5382, 0.0721, 0.6148], ["Sc", 0.2941, 0.2671, 0.4888], ["O", 0.6436, 0.6149, 0.0818], ["O", 0.0809, 0.6472, 0.6452], ["La", 0.6908, 0.3893, 0.0206], ["O", 0.3642, 0.1459, 0.1686], ["O", 0.348, 0.8493, 0.9327], ["La", 0.692, 0.8359, 0.3869], ["O", 0.3489, 0.6707, 0.4089], ["O", 0.2508, 0.614, 0.1735], ["O", 0.5552, 0.2673, 0.6831], ["O", 0.6524, 0.6304, 0.3508], ["O", 0.6104, 0.4563, 0.8319], ["Sc", 0.4755, 0.44, 0.6978], ["Sc", 0.7535, 0.5756, 0.4955], ["Sc", 0.5001, 0.9476, 0.8837], ["O", 0.5096, 0.2931, 0.0145], ["O", 0.8581, 0.4392, 0.1389], ["O", 0.812, 0.284, 0.9093], ["O", 0.3297, 0.1441, 0.6076], ["La", 0.2293, 0.5371, 0.5399], ["Sc", 0.0268, 0.1111, 0.3189], ["La", 0.2226, 0.9839, 0.5369], ["Sc", 0.2538, 0.2664, 0.2433], ["O", 0.0846, 0.0858, 0.1588], ["O", 0.3634, 0.3485, 0.8121], ["O", 0.1205, 0.855, 0.4119], ["O", 0.2731, 0.8223, 0.6821], ["O", 0.1114, 0.1374, 0.9254], ["O", 0.7975, 0.6362, 0.837], ["O", 0.608, 0.795, 0.9107], ["O", 0.5125, 0.795, 0.2379], ["O", 0.9489, 0.1178, 0.4813], ["La", 0.0762, 0.4937, 0.2397], ["La", 0.9613, 0.9126, 0.1262], ["La", 0.8183, 0.6299, 0.2157], ["Sc", 0.2096, 0.7388, 0.3112], ["O", 0.6251, 0.0335, 0.3137], ["O", 0.4316, 0.9382, 0.4762], ["O", 0.5612, 0.977, 0.0684], ["O", 0.8559, 0.1791, 0.7042], ["O", 0.4318, 0.599, 0.9361], ["O", 0.7591, 0.8349, 0.1708], ["La", 0.2483, 0.0244, 0.0244], ["La", 0.4533, 0.757, 0.5735], ["O", 0.1038, 0.62, 0.3967], ["La", 0.9975, 0.5434, 0.7947], ["Sc", 0.3343, 0.7064, 0.8317], ["Sc", 0.4917, 0.2229, 0.8585], ["Sc", 0.0108, 0.7424, 0.5], ["O", 0.8841, 0.4743, 0.6179], ["O", 0.8631, 0.025, 0.2799], ["O", 0.1527, 0.3476, 0.1232], ["O", 0.1766, 0.6536, 0.8984]]}, "run_times": ["r²SCAN and HSE06 on the channel's crystal in our DFT code (4 atoms): 11 s on 16 vCPUs (Intel Xeon).", "melt, quench and vibrations of the glass with PET-MAD, 6 runs (100 atoms): 2,043 to 2,118 s each on 4 vCPUs (AMD EPYC).", "r²SCAN relaxation of the glass in our DFT code, 6 runs (100 atoms): 109 to 695 s each on 16 vCPUs (AMD EPYC, Intel Xeon).", "levels of the glass in our DFT code, once with HSE06 and twice with dielectric-dependent PBE0, 6 runs (100 atoms): 292 to 590 s each on 16 vCPUs (AMD EPYC, Intel Xeon).", "melt and quench of the insulator on the channel with PET-MAD, 10 runs (282 atoms): 1,268 to 2,805 s each on 16 vCPUs (AMD EPYC).", "r²SCAN relaxation of the stack in our DFT code, 10 runs (372 atoms): 498 to 1,665 s each on 16 vCPUs (Intel Xeon)."]}